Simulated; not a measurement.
{"formula": "Ba2PtCu", "space_group": "R3m", "property": "surface energy and work function", "of": {"face": "(0 0 0 1)", "terminations": ["Ba, with PtCu at 2.01 Å beneath it as cut", "Ba, with PtCu at 2.02 Å beneath it as cut"]}, "method": {"name": "r²SCAN+rVV10 on a slab", "program": "dft", "known_error": "In our r²SCAN tests, work functions were 0.2 eV too low on average and up to 0.7 (37 faces of 16 crystals), and five elements' mean surface energies within 21% of measurement; compounds' are untested."}, "notes": ["The surface stress is rough: in our test on one face of a metal, it went from 0.8 to 1.9 N/m with the mesh and the thickness.", "Layers, chains or molecules can stay where they began, with forces under the limit, so the outer atoms' moves are unsure.", "The cut breaks no bond between nearest neighbours.", "The slab's two sides differ, so its energy and stress are their means, and any pair of numbers is in the order of the terminations.", "The slab is bare and stoichiometric. A learned potential (PET-OMat) chose its cut, and r²SCAN+rVV10 relaxed it from the crystal's own positions, with its middle held. A reconstruction may have been missed, and no other thickness was tried.", "The values leave out spin–orbit coupling."], "caution": "Some of these results are doubtful; see the notes after them.", "values": {"mean_surface_energy_J_per_m2": 0.26, "cleavage_energy_meV_per_A2": 33.0, "work_function_eV": [2.58, 2.57], "mean_tensile_surface_stress_averaged_over_directions_N_per_m": -0.2, "outer_atoms_move_out_from_slab_middle_A": [{"Ba": -0.02}, {"Ba": -0.03}]}, "structure": {"cell": {"a": 4.465, "c": 24.947}, "sites": [["Ba", "3a", 0, 0, 0], ["Ba", "3a", 0, 0, 0.1615], ["Pt", "3a", 0, 0, 0.4139], ["Cu", "3a", 0, 0, 0.7475]], "relaxed_in": "r²SCAN+rVV10", "starting_structure": "a calculated one from the Alexandria database", "slab": {"atoms": 8, "thickness_A": 16.6, "surface_cell": {"a": 4.47, "b": 4.47, "gamma": 120.0}}}, "ground_state": {"method": "r²SCAN+rVV10", "program": "dft", "energy_above_hull_meV_per_atom": 51, "magnetic_order": "none"}, "notes_on_the_results": {"notes": ["Those differ slightly, which adds to the error of any difference between the runs, and can by itself fail a check."]}, "run_times": {"this_property": ["The learned potential PET-OMat, first guess at the structure, which DFT may not use (4 atoms): 8 s on 4 vCPUs (Intel Xeon).", "The learned potential PET-OMat, screening and relaxations of candidate slabs (at most 112 atoms, 12 faces): 58 s on 16 vCPUs (Intel Xeon).", "r²SCAN+rVV10 relaxation in a fixed cell (8 atoms, 81 k-points, cell with vacuum, 4 steps): 84 s on 4 vCPUs (AMD EPYC 9R45).", "r²SCAN+rVV10 single point (8 atoms, 169 k-points, cell with vacuum): 2.1 min on 4 vCPUs (Intel Xeon Platinum 8259CL).", "r²SCAN+rVV10 single point (4 atoms, 1,352 k-points): 42 s on 4 vCPUs (Intel Xeon 6975P-C).", "Together these used 33 vCPU-minutes."]}}